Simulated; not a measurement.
{"formula": "La4PN2", "space_group": "Cmcm", "property": "electric field gradients and quadrupole couplings", "method": {"name": "r²SCAN", "program": "dft", "known_error": "These runs use the DFT code's usual PAW data, as the ground state did."}, "notes": ["The gradients are for atoms at rest. Vzz is the tensor's principal value of largest size. A coupling is the size of eQVzz/h, for the isotope's tabulated quadrupole moment Q (Stone, IAEA, INDC(NDS)-0833, 2021). A site's number counts its element's sites in the structure's order.", "At La1, La2, La3 and P, a coarser mesh of k-points may change the gradient by up to a quarter, or by 0.04 × 10²¹ V/m² where it is small.", "The gradients are those of the magnetic state, whose order, uneven filling of the orbitals or slight distortion can give a site a gradient or an asymmetry that the structure's symmetry forbids. Where it makes a site's atoms differ, the largest is given. An NQR line leaves out the hyperfine field of that order, which would split it."], "caution": "The crystal's structure or ground state is in some doubt; see the notes after the results.", "structure": {"cell": {"a": 3.964, "b": 12.659, "c": 12.514}, "sites": [["La", "4a", 0, 0, 0], ["La", "4c", 0, 0.4278, 0.25], ["La", "8f", 0, 0.2724, 0.6122], ["P", "4c", 0, 0.0971, 0.25], ["N", "8f", 0, 0.3574, 0.0581]], "relaxed_in": "r²SCAN", "starting_structure": "a calculated one from the Alexandria database"}, "values": {"sites": {"La1": {"Vzz_1e21_V_per_m2": 14.0, "asymmetry": 0.1, "isotope": "139La", "quadrupole_coupling_size_MHz": 69.9, "highest_NQR_line_MHz": 15.0}, "La2": {"Vzz_1e21_V_per_m2": -16.3, "asymmetry": 0.15, "isotope": "139La", "quadrupole_coupling_size_MHz": 81.4, "highest_NQR_line_MHz": 17.4}, "La3": {"Vzz_1e21_V_per_m2": 17.3, "asymmetry": 0.08, "isotope": "139La", "quadrupole_coupling_size_MHz": 86.0, "highest_NQR_line_MHz": 18.4}, "P": {"Vzz_1e21_V_per_m2": -1.94, "asymmetry": 0.29}, "N": {"Vzz_1e21_V_per_m2": -1.57, "asymmetry": 0.07, "Vzz_axis": "towards a neighbouring La", "isotope": "14N", "quadrupole_coupling_size_MHz": 0.775, "highest_NQR_line_MHz": 0.594}}}, "ground_state": {"method": "r²SCAN", "program": "dft", "energy_above_hull_meV_per_atom": 58, "magnetic_order": "ferromagnetic", "kind_of_order_is_decided_in_this_method": false}, "notes_on_the_results": {"notes": ["Among the atoms of N, Vzz lies along 2 different directions.", "By Löwdin's projections in the DFT code, N's p orbital along the axis of Vzz holds 1.37 electrons, and the two across it 1.36 each on average. These counts move charge from anions to cations, so they compare only between sites with like neighbours, and to about 0.03 electron. In our tests an imbalance of under 0.2 electron followed the gradient poorly.", "The remaining notes are on the crystal's structure and ground state.", "The magnetic order is undecided, since no order with opposed spins was tried. DFT often gives a metal weak moments that the real one lacks, so this one's may not be real."]}, "run_times": {"this_property": ["r²SCAN single point with electric field gradients (14 atoms, 640 k-points, spin-polarised): 4.2 min on 16 vCPUs (Intel Xeon).", "r²SCAN single point with electric field gradients on a coarser k-mesh as a check (14 atoms, 324 k-points, spin-polarised): 3.2 min on 4 vCPUs (Intel Xeon).", "r²SCAN single point, 2 runs (14 atoms, 324 k-points, spin-polarised): 62 to 85 s each on 16 vCPUs (AMD EPYC).", "Together these used 2.0 vCPU-hours."]}}